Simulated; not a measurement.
{"formula": "Nb5WMo4", "space_group": "P4/mmm", "property": "Bader charges", "method": {"name": "r²SCAN, with Bader's analysis of the density", "program": "our DFT code", "known_error": "In our tests on over 100 crystals, our DFT code's and VASP's mean charges of an element differed by 0.01 e in the median, and by about 0.3 e at most, in perchlorates, where our DFT code's match a calculation with all the electrons."}, "notes": ["Sites are numbered by element in the order of the structure's list, and are given only where an element's atoms differ by 0.05 e or more.", "A Bader charge is not an oxidation state: in a salt it's usually smaller, and in an alloy it also counts how the atoms share the space.", "Our own script averages the atoms' charges, and gives any maximum of the density on a bond between two like atoms of a non-metal or metalloid to those atoms.", "Electrons between the atoms, as in an electride, count as an atom's unless the density has a maximum there.", "The values leave out spin–orbit coupling."], "structure": {"cell": {"a": 3.219, "c": 16.101}, "sites": [["Nb", "1a", 0, 0, 0], ["Nb", "2g", 0, 0, 0.1997], ["Nb", "2g", 0, 0, 0.3994], ["W", "1d", 0.5, 0.5, 0.5], ["Mo", "2h", 0.5, 0.5, 0.1], ["Mo", "2h", 0.5, 0.5, 0.2998]], "relaxed_in": "r²SCAN", "starting_structure": "a calculated one from the Alexandria database"}, "values": {"mean_charges_e": {"Nb": 0.59, "W": -0.72, "Mo": -0.56}, "charges_of_unlike_sites_e": {"Nb1": 0.57, "Nb2": 0.57, "Nb3": 0.63}, "mean_basin_volumes_Å3": {"Nb": 14.9, "W": 19.4, "Mo": 18.2}}, "ground_state": {"method": "r²SCAN", "program": "our DFT code", "energy_above_hull_meV_per_atom": 9, "magnetic_order": "none"}, "run_times": {"this_property": ["Our DFT code, r²SCAN single point with Bader charges (10 atoms, 512 k-points): 29 s on 4 vCPUs (AMD EPYC)."]}}